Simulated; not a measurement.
{"formula": "GaSe", "space_group": "C2/m", "property": "point defect", "of": {"defect": "F on Se's site", "site": ["Se", "4i", 0.3423, 0, 0.9418]}, "method": {"name": "HSE06 supercell at one k-point, with the atoms held where r²SCAN+rVV10 left them after a search in PBEsol, and corrected for its size", "program": "VASP 6.6.1, with our DFT code for the band gap and the permittivities, and pydefect 0.10.1 for the correction"}, "notes": ["Charges from +1 to −3 were calculated, in a supercell of 48 atoms whose images lie 10.0 Å apart. There, at one mean-value k-point, away from Γ, VASP relaxed 22 defect structures with PBEsol, and then, with r²SCAN+rVV10, the best at each charge that the defect held. A relaxation stops, often at its first step in the second functional, once it is predicted to gain under 4 meV more in the first or 8 meV in the second, and that gain is counted. One that runs out of steps may have up to 50 meV left. The size correction (after Kumagai and Oba) uses a static permittivity of 6.2 to 11.2 by axis. Of three sites it is on the one that is lowest at a charge of +1, by 0.00 and 0.03 eV in PBEsol. Its other charges were started only there, and on another site its levels may differ.", "Only the nearest neighbours are listed, so longer bonds may be left out.", "The remaining notes are on the crystal's structure and ground state.", "The gap in r²SCAN+rVV10 is typically 20 to 30% too narrow, by our tests."], "values": {"host_band_gap_eV": 2.15, "stable_charges": [1, -1], "transition_levels": [{"charges": "+1/-1", "above_valence_band_eV": 1.34, "below_conduction_band_eV": 0.81}]}, "structure": {"cell": {"a": 16.601, "b": 3.757, "c": 9.818, "beta": 104.74}, "sites": [["Ga", "4i", 0.0665, 0, 0.0876], ["Ga", "4i", 0.2539, 0, 0.699], ["Ga", "4i", 0.3623, 0, 0.5754], ["Se", "4i", 0.0441, 0, 0.3296], ["Se", "4i", 0.3438, 0, 0.3202], ["Se", "4i", 0.3423, 0, 0.9418]], "relaxed_in": "r²SCAN+rVV10", "starting_structure": "a calculated one from the Alexandria database"}, "ground_state": {"method": "r²SCAN+rVV10", "program": "our DFT code", "energy_above_hull_meV_per_atom": 17, "magnetic_order": "none"}, "notes_on_the_results": {"notes": ["VASP then ran HSE06 on five of the defect's structures and on the perfect cell, with the atoms held. Those are the states that were stable in r²SCAN or might become so, and the hybrid hasn't tested any other charge. The valence-band top is the perfect cell's highest level, moved by r²SCAN's step from its k-point to the true top, and the gap of 2.2 eV is HSE06's by our DFT code.", "As the Fermi level rises through the gap, the defect's charge goes from +1 to −1. (+1/−1) lies 1.34 eV above the valence-band top and 0.81 eV below the conduction-band bottom. It takes more than one electron at once (negative U), and there the charge 0 lies 0.12 eV higher.", "Counting from the valence-band top, the study from r²SCAN+rVV10's energies, in the same gap, has (+1/−1) at 1.18 eV.", "At a charge of +1, it has 2 Ga at 2.05 Å, where Se had 3 Ga at 2.47 Å (of which 1 Ga is now 2.76 Å away), and lies 0.9 Å off the site. At a charge of −1, it has 1 Ga at 1.85 Å, where Se had 3 Ga at 2.47 Å (of which 2 Ga are now 2.89 Å away), and lies 1.0 Å off the site.", "The remaining notes are on the crystal's structure and ground state.", "The crystal lies 17 meV per atom above another structure of this formula, a measured one (COD 2105478) in space group P-6m2."], "on_the_method": {"known_error": "Twenty donors' levels were 0.13 eV from measured ones on average, but the eight deeper than 0.1 eV were 0.3 off and the worst 1.2."}}, "run_times": {"this_property": ["Our DFT code, r²SCAN single point, 2 runs (12 atoms): 20 s (36 k-points) and 36 s (144 k-points) on 4 vCPUs (AMD EPYC).", "Our DFT code, r²SCAN single point with band energies (12 atoms, 36 k-points, bands at 61 k-points): 8 s on 16 vCPUs (AMD EPYC).", "Our DFT code, r²SCAN single point with band energies (12 atoms, 36 k-points, bands at 5 k-points): 16 s on 4 vCPUs (AMD EPYC).", "Our DFT code, HSE06 single point with band energies (12 atoms, 36 k-points, bands at 3 k-points): 1.9 min on 16 vCPUs (Intel Xeon).", "Our DFT code, r²SCAN single point with band energies (12 atoms, 60 k-points, bands at 4 k-points): 12 s on 4 vCPUs (Intel Xeon).", "Our DFT code, r²SCAN DFPT Γ-point phonons, permittivity and Born charges with their ground state (12 atoms, 60 k-points, further k-points of its own for the field's response): 95 s on 16 vCPUs (Intel Xeon).", "pydefect, finite-size charge corrections, 27 runs: 2 to 4 s each on 4 vCPUs, summing to 61 s.", "Its runs, timed or not, include those on the perfect crystal, and the semilocal search for the defect's structures."]}}